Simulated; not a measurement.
{"formula": "Fr4CoO4", "space_group": "C2/m", "property": "refractive index and optical absorption", "method": {"name": "r²SCAN+U+rVV10 by independent particles, moved to HSE06's gap, without excitons, local fields, phonons or spin–orbit coupling", "program": "dft", "known_error": "We have no test on magnets, and in our tests on 54 other crystals with direct gaps over 1.2 eV, it missed the refractive index measured below the gap by 3% on average."}, "notes": ["In a magnet one shift for all transitions is crude, and those within an ion's own shell, which colour many such crystals, are missing.", "The onsets share the error of HSE06's gap. In our tests on 44 magnetic insulators of 3d metals, HSE06 missed the measured gap, mostly an edge of absorption, by 0.7 eV on average, and was usually too wide.", "The remaining notes are on the crystal's structure and ground state.", "Nearly all the compounds of Fr from which the hull is built are copies of like elements' compounds, so a missing competing phase is likelier than usual.", "In our tests on oxides, the gap in r²SCAN with a U missed measured ones by 0.5 eV on average, and was about as often too wide as too narrow.", "r²SCAN+U+rVV10 can choose the wrong magnetic order, or give one to a crystal that really has none."], "structure": {"cell": {"a": 10.523, "b": 6.659, "c": 6.693, "beta": 110.34}, "sites": [["Fr", "4i", 0.1907, 0, 0.5874], ["Fr", "4i", 0.3911, 0, 0.1697], ["Co", "2a", 0, 0, 0], ["O", "8j", 0.1057, 0.1915, 0.1675]], "relaxed_in": "r²SCAN+U+rVV10 (U = 2.3 eV on Co)", "starting_structure": "a guess, made by putting other elements into another crystal's structure, with its cell estimated from like compounds, by learned potentials and a fit to DFT's volumes"}, "values": {"refractive_index_at_long_wavelengths": 2.05, "electronic_permittivity": 4.2, "refractive_index_at_589_nm": 2.17, "refractive_index_at_589_nm_by_polarisation": {"at 30° from a": 1.9, "along b": 2.29, "at 51° from c": 2.31}, "birefringence_at_long_wavelengths": 0.289, "birefringence_at_589_nm": 0.407, "abbe_number": null, "onset_of_direct_absorption_at_1_per_μm_eV": 2.89, "onset_above_band_gap_eV": 0.43, "onset_of_direct_absorption_at_10_per_μm_eV": 3.04, "direct_absorption_at_589_nm_per_μm": 0, "efficiency_of_an_ideal_solar_cell_0.5_μm_thick_by_direct_absorption_percent": 5.9}, "ground_state": {"method": "r²SCAN+U+rVV10", "program": "dft", "energy_above_hull_meV_per_atom": 74, "magnetic_order": "antiferromagnetic"}, "notes_on_the_results": {"notes": ["Every transition is moved up by 1.23 eV, which makes the least direct gap 2.52 eV, as in HSE06. The band gap in HSE06 is 2.46 eV, and without phonons nothing is absorbed between the two.", "The transition across r²SCAN+U+rVV10's least direct gap is forbidden or nearly so: its Kane energy 2|p|²/m is under 0.01 eV. No transition at that point up to 3.0 eV higher has a mean Kane energy of 1 eV.", "Direct absorption that is under 1 per μm, but can still matter in a thick piece, begins at the least direct gap of 2.52 eV.", "Some polarisation reaches 1 per μm at 2.88 eV, and at 3.15 eV all of them do, a spread of 0.27 eV. The first polarisation lies along b and the last at 33° from a, 90° apart.", "Up to 10 eV, the mean ε₂, smoothed by 0.1 eV, has 5 peaks, of which the lowest in energy and the most prominent are 3.2 at 3.1 eV, 2.5 at 3.7 eV, 3.9 at 5.7 eV and 4.0 at 6.7 eV.", "The mean index rises by 0.1473 from 656 to 486 nm, for an Abbe number of 8.0, which doesn't count, since the crystal absorbs at or near those wavelengths.", "Sunlight (AM1.5G) offers 6.7 mA/cm² above the band gap of 2.46 eV, of which a film 500 nm thick on a mirror, with no reflection at its front, absorbs 3.0 by direct transitions. With only the radiative loss of a perfect absorber with that gap, a film's efficiency would be 5.9%."]}, "run_times": {"this_property": ["HSE06 single point with band energies (18 atoms, 12 k-points, bands at 4 k-points, spin-polarised): 39 s on 32 vCPUs (Intel Xeon).", "r²SCAN+U+rVV10 single point with independent-particle optics, 2 runs (18 atoms, 90 k-points, spin-polarised): 1.7 min (1 k-point for the optics, 37 empty bands) and 26 min (91 empty bands, k·p interpolation between the k-points) on 16 vCPUs (Intel Xeon).", "Together these used 7.7 vCPU-hours."]}}